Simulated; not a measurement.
{"formula": "GaP", "crystal": "GaP", "space_group": "F-43m", "property": "how much a point defect lowers the lattice thermal conductivity", "of": {"defect": "Ni on Ga's site", "site": "4a (0, 0, 0)", "charge": -1, "unpaired_electrons": 2, "masses_amu": {"Ni": 58.7, "Ga": 69.7}, "1e20_per_cm3_as_percent_of_the_atoms": 0.2}, "method": {"programs": "VASP 6.6.1, with our own scripts for the relaxations and force constants", "steps": ["The defect's spin and starting structure were taken from a separate search of ours in VASP, among several structures. By that search's energies in r²SCAN, set against HSE06's band edges, this is its stable charge for Fermi levels from 0.66 to 1.61 eV above the valence-band top, in a gap of 2.26 eV.", "The aim was to relax it in r²SCAN in supercells of 64 and 216 sites, and in HSE06 and PBEsol in 64, in a uniform background charge, and to take its force constants from moving the nearby atoms by ±0.02 Å, for its scattering of phonons. The runs have a cutoff of 420 eV and one k-point, away from Γ, but for r²SCAN's relaxation in the small supercell, which has 4 symmetric ones."], "sites_in_the_supercells": {"small": 64, "large": 216}}, "no_result": "Its force constants in r²SCAN, in the small supercell, leave one distortion unstable, but relaxing along that gained under 1 meV. So either its well is too flat for these force constants to resolve, or the single k-point has softened it, and no harmonic scattering rates can be given.", "structure": {"host": {"cell_in_Å": {"r²SCAN": {"a": 5.467}, "HSE06": {"a": 5.463}, "PBEsol": {"a": 5.474}}, "sites_in_r²SCAN": [["Ga", "4a", 0.0, 0.0, 0.0], ["P", "4c", 0.25, 0.25, 0.25]], "starting_structure": "a measured one from the Crystallography Open Database"}}, "notes": ["VASP prints its BRMIX warning once in a charged cell's first, rough run, since that starts from neutral atoms' density. That one is harmless."], "run_times": ["r²SCAN relaxation in VASP, 5 runs (64 atoms): 270 to 2,457 s each on 32 vCPUs (AMD EPYC, Intel Xeon).", "r²SCAN relaxation in VASP, 2 runs (64 atoms): 405 to 406 s each on 16 vCPUs (AMD EPYC).", "r²SCAN force constants in VASP, 3 runs (64 atoms): 2,252 to 2,845 s each on 16 vCPUs (AMD EPYC).", "the change in the force constants, and the supercell's stability, 2 runs: 1 to 2 s each on 4 vCPUs (AMD EPYC)."]}